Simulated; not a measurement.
{"formula": "K3SbS4", "space_group": "I-43m", "property": "piezoelectric response", "method": {"name": "r²SCAN+rVV10, from the Berry phases and stresses of strained cells, the Born charges and the vibrations at Γ, at 0 K, with the response to a field in r²SCAN", "program": "dft", "known_error": "In our tests of r²SCAN on three crystals like wurtzite, d₃₃ was 2 to 20% from the measured one, and a soft crystal's coefficients, or those whose electrons' and atoms' parts largely cancel, can be much further off."}, "notes": ["The coefficients are the independent ones of one domain, in Voigt's notation, with x along a and y in the plane of a and b. e is for a held strain, and d for a free crystal. Both change sign in the inverted crystal.", "The values leave out spin–orbit coupling.", "The remaining notes are on the crystal's structure and ground state.", "A real form can lie above another if it is made at high pressure or temperature. DFT can also misrank two forms, as r²SCAN puts rutile above anatase, and hcp Co above bcc.", "The gap in r²SCAN+rVV10 is typically 20 to 30% too narrow, by our tests."], "structure": {"cell": {"a": 7.654}, "sites": [["K", "6b", 0, 0.5, 0.5], ["Sb", "2a", 0, 0, 0], ["S", "8c", 0.1779, 0.1779, 0.1779]], "relaxed_in": "r²SCAN+rVV10", "starting_structure": "a calculated one from the Materials Project"}, "values": {"largest_longitudinal_e_C_per_m2": null, "largest_longitudinal_d_pC_per_N": null, "largest_shear_d_pC_per_N": null, "size_of_hydrostatic_d_pC_per_N": null, "largest_longitudinal_g_mV_m_per_N": null, "largest_thickness_coupling_k2_percent": null, "largest_shear_thickness_coupling_k2_percent": null, "largest_clamped_film_e31f_C_per_m2": null, "largest_harvesting_figure_GPa": null, "e_C_per_m2": null, "d_pC_per_N": null}, "ground_state": {"method": "r²SCAN+rVV10", "program": "dft", "energy_above_hull_meV_per_atom": 6, "magnetic_order": "none"}, "notes_on_the_results": {"notes": ["No reliable coefficients were found. With the atoms free, the lowest eigenvalue of the elastic constants, which counts a shear's constant twice, is −2.6 GPa. That rests on the vibration at 70 cm⁻¹, a small error in which would change it greatly, so the calculation can't tell whether the crystal is mechanically stable. The lowest eigenvalue belongs to the strain ε₆, with x along a and y in the plane of a and b. What the strained cells gave in r²SCAN+rVV10 follows. Those numbers are for a cell that is held in this shape, and don't count as results. Elastic constants, with the atoms free and no field: C₁₁ = 45.6, C₁₂ = 7.0 and C₄₄ = −1.3 GPa. Piezoelectric stress coefficient: e₁₄ = −0.59 C/m².", "The remaining notes are on the crystal's structure and ground state.", "The crystal lies 6 meV per atom above another structure of this formula, a measured one (COD 8103946) in space group Cmc2_1."]}, "run_times": {"this_property": ["r²SCAN+rVV10 finite-difference Γ-point phonons with their ground state (8 atoms, 4×4×4 k-mesh): 29 s on 4 vCPUs (AMD EPYC 9R45).", "r²SCAN DFPT permittivity and Born charges with their ground state (8 atoms, 4×4×4 k-mesh, further k-points of its own for the field's response): 12 s on 4 vCPUs (Intel Xeon 6975P-C).", "r²SCAN+rVV10 single point with Berry-phase polarisation, 3 runs (8 atoms, 4×4×4 k-mesh): 5 to 7 s each on 4 vCPUs (AMD EPYC), summing to 19 s.", "Together these used 4.0 vCPU-minutes."]}}